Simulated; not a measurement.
{"formula": "TaNb3Ni2", "space_group": "Fmm2", "property": "optical response and colour of a metal", "method": {"name": "r²SCAN", "program": "dft", "known_error": "In our tests on 21 metals, its reflectance near 633 nm missed the measured one by 4 percentage points in the median, but by 19 to 28 in copper, TiN and AuAl₂, and in an earlier test by 38 in VN."}, "notes": ["The spectrum is that of independent particles, without local fields or spin–orbit coupling. The free electrons' damping isn't calculated, but taken as 0.1 eV. The transitions between bands are smeared by 0.1 eV, and their lifetimes, which would smooth peaks and dips, are left out.", "A reflectance is a flat surface's at normal incidence, and the colour is that of its mirror reflection in daylight. They and ε are means over polarisations. The film is free-standing and has that mean ε, and the sunlight is AM1.5G. The sphere is far smaller than the wavelength, and a value for a range is a mean over photon energy.", "The lowest plasmon is taken as the first energy at which ε₁ rises through zero with an ε₂ under 2, or under 5 if that zero is sharp. The strongest peak of energy loss can lie far higher. Over 8 eV ε₁ often grazes zero, so the plasmon can be many eV wide, and another zero could have counted. Its energy hasn't been tested against measurement."], "values": {"unscreened_plasma_energy_of_free_electrons_eV": 3.79, "least_unscreened_plasma_energy_over_polarisations_eV": 3.44, "polarisation_of_plasmon_and_onset": "along a", "lowest_plasmon_eV": 10.56, "interband_onset_eV": null, "reflectance_percent": {"450 nm": 55, "550 nm": 59, "633 nm": 63, "650 nm": 63}, "permittivity_at_633_nm": {"ε1": -6.0, "ε2": 27}, "interband_ε2": {"0.5 eV": 96, "0.75 eV": 72, "1 eV": 58, "1.25 eV": 42, "1.5 eV": 38, "2 eV": 26, "3 eV": 19, "5 eV": 11}, "plasmonic_quality_−ε1/ε2_at_633_nm": 0.22, "colour_CIELAB": {"L*": 81, "a*": 2, "b*": 4, "C*": 4}, "sunlight_absorbed_by_an_opaque_piece_percent": 36, "daylight_through_a_10_nm_film_percent": 18, "width_of_hyperbolic_range_eV": 0.0, "absorption_of_a_small_sphere_in_water_um2_per_um3": {"400 to 700 nm": 12, "700 to 1350 nm": 3.5}, "mean_interband_ε2_from_800_to_2500_nm": 59}, "structure": {"cell": {"a": 4.855, "b": 8.721, "c": 8.816}, "sites": [["Ta", "4a", 0, 0, 0], ["Nb", "4a", 0, 0, 0.3176], ["Nb", "8c", 0, 0.158, 0.6598], ["Ni", "8b", 0.25, 0.25, 0.4097]], "relaxed_in": "r²SCAN", "starting_structure": "a calculated one, made by putting other elements into a structure from the Materials Project or the Crystallography Open Database and relaxing it with the learned potential PET-OMat"}, "ground_state": {"method": "r²SCAN", "program": "dft", "energy_above_hull_meV_per_atom": 1, "magnetic_order": "none"}, "notes_on_the_results": {"notes": ["The free electrons' plasma energy is 3.79 eV (4.2 along a, 3.4 along b and 3.7 along c). The plasmon is given for light polarised along a, where the crystal conducts best. That polarisation's ε₁ first rises through zero at 1.26 eV, but with an ε₂ of 45 that is too damped to count as a plasmon. The lowest zero that is sharp, or has little loss, is the plasmon at 10.56 eV.", "Up to 8 eV, the mean ε₂ of the transitions between bands has a local peak of 18 at 4.2 eV. For light polarised along a, the ε₂ of the transitions between bands is already over 1 at 0.3 eV, the lowest energy that is looked at, so no onset is given. A clear window, in which it stays under 1 just above the plasmon, is looked for only where the plasmon lies under 5 eV.", "At 633 nm, depending on the polarisation, it reflects 67% along a, 61% along b and 61% along c, a contrast of 6 points.", "The absorption of a small sphere of it in water has no strong, clear peak between 0.5 and 5 eV, but rises to 47 μm² per μm³ by 5 eV. The sphere's plasmon needs ε₁ near −3.5 and a small ε₂.", "From 3.67 eV to 4.08 eV, ε₁ is negative for one polarisation and positive for another, and that is the widest of several such stretches. But to count as hyperbolic it has to be larger in size than ε₂ in both, and no such range is 0.05 eV wide. Within that stretch it comes nearest at 3.84 eV, where ε is 2.7 + 15i along a, −1.1 + 16i along b and −1.8 + 15i along c."]}, "run_times": {"this_property": ["r²SCAN single point with independent-particle optics (6 atoms, 9×9×9 k-mesh, 59 empty bands): 18 min on 4 vCPUs (AMD EPYC)."]}}